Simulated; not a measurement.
{"formula": "KCaIBr2", "space_group": "Cmcm", "property": "orbital make-up of the electronic states", "method": {"name": "r²SCAN+rVV10, with Löwdin's projections of the states", "program": "our DFT code", "known_error": "In our tests on 61 crystals, our DFT code and VASP agreed within 0.05 eV on a centre and 1 point on a share nine times in ten, but another choice of orbitals often changes a share by 10 to 60% of itself, and typically moves a centre by 0.1 eV, or by 0.3 for an early metal's d and 0.7 for a metal's p."}, "notes": ["Our DFT code projects the states on free atoms' orbitals, made orthogonal by Löwdin's method, and our own script averages over energy, so counts and shares are approximate.", "A shell's centre is the mean energy of the middle 80% of its filled states, over all its element's atoms, and its marks are the means around their 10% and 90% points. Its count includes its share of the bonds, so a formally empty shell has one too.", "Energies are from the valence-band top, and states are counted down to −17 eV. A shell may have gaps between its marks, so its centre is a mean and needn't be a level. Weight in a distant band can pull a mark far out, and the centre too.", "The shares of the highest filled and the lowest empty state are means over any states that are degenerate with them. Those within 0.3 eV can differ, since a flatter band nearby can outweigh that state.", "The rest of the states lies in shells that aren't named, such as most elements' outer s, or in no orbital, as between the atoms. Most metals' empty p shells aren't projected on, so their neighbours' counts and shares take in part of that weight.", "The empty d shell of Ca is projected on for the shares, and not for the counts.", "The d shell of Ca is wide enough to take in part of the neighbours' states, so its weight in the filled states can be too high.", "These states are calculated without spin–orbit coupling, which would split Br 4p and I 5p.", "The remaining notes are on the crystal's structure and ground state.", "The gap of a halide in r²SCAN+rVV10 is typically 25 to 35% too narrow, by our tests.", "With spin–orbit coupling a gap in r²SCAN+rVV10 is usually too narrow, so it needn't be nearer the real one than the gap without."], "values": {"filled_shells": {"K 3p": {"electrons_per_atom": 6.0, "centre_eV": -12.74, "lower_mark_eV": -12.8, "upper_mark_eV": -12.7}, "I 5p": {"electrons_per_atom": 5.7, "centre_eV": -1.22, "lower_mark_eV": -2.4, "upper_mark_eV": -0.4}, "Br 4p": {"electrons_per_atom": 5.8, "centre_eV": -1.93, "lower_mark_eV": -2.7, "upper_mark_eV": -1.1}}, "shares_within_0.3_eV_of_the_valence_band_top_percent": {"I 5p": 93, "Br 4p": 4, "Ca 3d": 2, "the rest": 1}, "shares_within_0.3_eV_of_the_conduction_band_bottom_percent": {"Ca 3d": 74, "Br 4p": 2, "the rest": 23}, "shares_of_the_highest_filled_state_percent": {"I 5p": 95, "Br 4p": 5, "the rest": 1}, "shares_of_the_lowest_empty_state_percent": {"Ca 3d": 74, "Br 4p": 1, "the rest": 24}}, "structure": {"cell": {"a": 4.257, "b": 13.713, "c": 11.662}, "sites": [["K", "4c", 0, 0.2264, 0.25], ["Ca", "4a", 0, 0, 0], ["I", "4c", 0, 0.926, 0.25], ["Br", "8f", 0, 0.3638, 0.5554]], "relaxed_in": "r²SCAN+rVV10", "starting_structure": "a calculated one, made by putting other elements into a structure from the Materials Project or the Crystallography Open Database and relaxing it with the learned potential PET-OMat"}, "ground_state": {"method": "r²SCAN+rVV10", "program": "our DFT code", "energy_above_hull_meV_per_atom": 17, "magnetic_order": "none"}, "notes_on_the_results": {"notes": ["The highest energy at which K 3p holds most of the states is −12.62 eV, and the next band begins 1.15 eV above that."]}, "run_times": {"this_property": ["Our DFT code, r²SCAN+rVV10 single point with density of states, 2 runs (10 atoms, 108 k-points, 980-point k-mesh for the density of states): 40 to 42 s each on 16 vCPUs (Intel Xeon).", "Of these, the runs added for the analysis of the shells (methods run: r²SCAN+rVV10) used 11 vCPU-minutes.", "Of these, the runs added for the analysis of the band edges (methods run: r²SCAN+rVV10) used 11 vCPU-minutes.", "A calculation may also rest on runs that weren't added for it."]}}